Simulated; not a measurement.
{"formula": "YAg2GaS4", "space_group": "P1", "property": "point defect", "of": {"defect": "Ag vacancy", "site": ["Ag", "1a", 0.2212, 0.9388, 0.4368]}, "method": {"name": "HSE06 supercell at one k-point, with the atoms held where r²SCAN left them after a search in PBEsol, and corrected for its size", "program": "VASP 6.6.1, with our DFT code for the band gap and the permittivities, and pydefect 0.10.1 for the correction", "known_error": "This sort of defect wasn't checked systematically, but donors' levels deeper than 0.1 eV were 0.3 eV from measured ones on average, and anion vacancies' 0.5 eV; it binds localised holes less deeply than our study in r²SCAN, by up to 2 eV in the widest gaps."}, "notes": ["The remaining notes are on the crystal's structure and ground state.", "r²SCAN puts Cu's and Ag's filled d levels too high, so such a compound's gap is typically 0.6 to 1.1 eV too narrow, and can close."], "values": {"host_band_gap_eV": 1.76, "stable_charges": [0, -1], "further_charges_may_be_stable": true, "transition_levels": [{"charges": "0/-1", "above_valence_band_eV": 0.39, "below_conduction_band_eV": 1.36}]}, "structure": {"cell": {"a": 7.535, "b": 7.786, "c": 7.801, "alpha": 103.25, "beta": 109.99, "gamma": 112.96}, "sites": [["Ag", "1a", 0, 0, 0], ["Ag", "1a", 0.2212, 0.9388, 0.4368], ["Ag", "1a", 0.4782, 0.1818, 0.1636], ["Ag", "1a", 0.7244, 0.4127, 0.9578], ["Y", "1a", 0.3793, 0.5927, 0.9736], ["Y", "1a", 0.8565, 0.0787, 0.4417], ["Ga", "1a", 0.4332, 0.5495, 0.5205], ["Ga", "1a", 0.9695, 0.5799, 0.5732], ["S", "1a", 0.2873, 0.372, 0.1832], ["S", "1a", 0.3479, 0.3088, 0.6533], ["S", "1a", 0.3521, 0.7784, 0.6914], ["S", "1a", 0.4241, 0.8868, 0.2559], ["S", "1a", 0.812, 0.7776, 0.6268], ["S", "1a", 0.8255, 0.7899, 0.1558], ["S", "1a", 0.8793, 0.3556, 0.2738], ["S", "1a", 0.929, 0.3911, 0.7578]], "relaxed_in": "r²SCAN", "starting_structure": "a calculated one from the Alexandria database"}, "ground_state": {"method": "r²SCAN", "program": "our DFT code", "energy_above_hull_meV_per_atom": 92, "magnetic_order": "none"}, "notes_on_the_results": {"notes": ["Charges from +1 to −1 were calculated, in a supercell of 64 atoms whose images lie 12.2 Å apart. There, at one mean-value k-point, away from Γ, VASP relaxed eleven defect structures with PBEsol, and then, with r²SCAN, the best at each charge that the defect held. A relaxation stops, often at its first step in the second functional, once it is predicted to gain under 4 meV more in the first or 8 meV in the second, and that gain is counted. One that runs out of steps may have up to 50 meV left. The size correction (after Kumagai and Oba) uses a static permittivity of 10.6 to 13.5 by axis. Of three sites it is on the one that is lowest at a charge of −1, by 0.15 and 0.31 eV in PBEsol. Its other charges were started only there, and on another site its levels may differ. Of the four sites that Ag has, only three were calculated.", "VASP then ran HSE06 on two of the defect's structures and on the perfect cell, with the atoms held. Those are the states that were stable in r²SCAN or might become so, and the hybrid hasn't tested any other charge. The valence-band top is the perfect cell's highest level, moved by r²SCAN's step from its k-point to the true top, and the gap of 1.8 eV is HSE06's by our DFT code.", "As the Fermi level rises through the gap, the defect's charge goes from 0 to −1. (0/−1) lies 0.39 eV above the valence-band top and 1.36 eV below the conduction-band bottom. No positive state was found to be stable in the gap (but no starting structure put a second hole into the first one's distortion).", "Counting from the valence-band top, the study from r²SCAN's energies, in the same gap, has (0/−1) at 0.55 eV. That study's energy at a charge of 0 isn't plain r²SCAN's, whose self-interaction tends to spread a carrier. The trapped hole's energy is taken from its orbital, as calculated in the same structure without that carrier.", "At a charge of −1, its 4 nearest S (at first 2.49 to 2.69 Å away) move by up to 0.1 Å outwards and 0.1 Å inwards. At a charge of 0, with one unpaired electron and 66% of the atoms' spin on two S and one Ag, its 4 nearest S (at first 2.49 to 2.69 Å away) move by up to 0.1 Å outwards and 0.1 Å inwards.", "With self-interaction taken out, the study in r²SCAN traps a hole 0.55 eV from the valence-band top, at a charge of 0. Methods can differ by half an eV or more on such a carrier, even on one structure."]}, "run_times": {"this_property": ["Our DFT code, r²SCAN single point (16 atoms, 3×3×3 k-mesh): 25 s on 4 vCPUs (Intel Xeon).", "Our DFT code, HSE06 single point (16 atoms, 48 k-points): 3.5 min on 32 vCPUs (Intel Xeon).", "Our DFT code, r²SCAN single point with band energies (16 atoms, 4×4×4 k-mesh, bands at 4 k-points): 21 s on 16 vCPUs (Intel Xeon).", "Our DFT code, r²SCAN DFPT Γ-point phonons, permittivity and Born charges with their ground state (16 atoms, 4×4×4 k-mesh, further k-points of its own for the field's response): 5.7 min on 16 vCPUs (Intel Xeon).", "pydefect, finite-size charge corrections, 15 runs: 2 to 3 s each on 4 vCPUs, summing to 40 s.", "Its runs, timed or not, include those on the perfect crystal, and the semilocal search for the defect's structures."]}}